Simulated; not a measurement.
{"formula": "La12Ru6Sn", "space_group": "Im-3", "property": "orbital make-up of the electronic states", "method": {"name": "r²SCAN, with Löwdin's projections of the states", "program": "our DFT code", "known_error": "In our tests on 61 crystals, our DFT code and VASP agreed within 0.05 eV on a centre and 1 point on a share nine times in ten, but another choice of orbitals often changes a share by 10 to 60% of itself, and typically moves a centre by 0.1 eV, or by 0.3 for an early metal's d and 0.7 for a metal's p."}, "notes": ["Our DFT code projects the states on free atoms' orbitals, made orthogonal by Löwdin's method, and our own script averages over energy, so counts and shares are approximate.", "A shell's centre is the mean energy of the middle 80% of its filled states, over all its element's atoms, and its marks are the means around their 10% and 90% points. Its count includes its share of the bonds, so a formally empty shell has one too.", "Energies are from the Fermi level, and states are counted down to −12 eV, or −17 for La 5d, Sn 5s and Sn 5p. A shell may have gaps between its marks, so its centre is a mean and needn't be a level. Weight in a distant band can pull a mark far out, and the centre too.", "Densities of states are of both spins, and are converged to about 5%, except beside narrow peaks and in dips. Those at the Fermi level are averaged over about 0.1 eV, so beside a steep edge they take in its tail.", "The rest of the states lies in shells that aren't named, such as most elements' outer s, or in no orbital, as between the atoms. Most metals' empty p shells aren't projected on, so their neighbours' counts and shares take in part of that weight.", "The d shell of La is wide enough to take in part of the neighbours' states, so its weight in the filled states and at the Fermi level can be too high.", "The f shell of La is empty in the free atom, so its count is mixed in from other states, and its weight in the filled states and at the Fermi level depends much on the projection.", "These states are calculated without spin–orbit coupling, which would split Sn 5p."], "structure": {"cell": {"a": 10.304}, "sites": [["La", "24g", 0, 0.1949, 0.3115], ["Ru", "12e", 0.1334, 0, 0.5], ["Sn", "2a", 0, 0, 0]], "relaxed_in": "r²SCAN", "starting_structure": "a calculated one from the Alexandria database"}, "values": {"filled_shells": {"La 5d": {"electrons_per_atom": 2.1, "centre_eV": -1.68, "lower_mark_eV": -3.0, "upper_mark_eV": -0.2}, "La 4f": {"electrons_per_atom": 0.2, "centre_eV": -1.45, "lower_mark_eV": -2.7, "upper_mark_eV": -0.2}, "Ru 4d": {"electrons_per_atom": 7.4, "centre_eV": -1.95, "lower_mark_eV": -2.9, "upper_mark_eV": -0.8}, "Sn 5s": {"electrons_per_atom": 1.5, "centre_eV": -6.99, "lower_mark_eV": -7.0, "upper_mark_eV": -5.2}, "Sn 5p": {"electrons_per_atom": 2.9, "centre_eV": -1.68, "lower_mark_eV": -2.7, "upper_mark_eV": -0.6}}, "states_at_the_fermi_level_per_eV_per_atom": 0.96, "mean_states_per_eV_per_atom_in_ranges_from_the_fermi_level": {"−1.5 to 0 eV": 1.03, "−0.3 to 0 eV": 1.09, "0 to 0.3 eV": 0.83, "0 to 1.5 eV": 0.97}, "shares_at_the_fermi_level_percent": {"La 5d": 53, "Ru 4d": 20, "La 4f": 6, "Sn 5p": 3, "the rest": 17}, "states_at_the_fermi_level_per_eV_per_atom_of_its_element": {"La 5d": 0.81, "La 4f": 0.088, "Ru 4d": 0.62, "Sn 5s": 0.039, "Sn 5p": 0.59}}, "ground_state": {"method": "r²SCAN", "program": "our DFT code", "energy_above_hull_meV_per_atom": 86, "magnetic_order": "none"}, "notes_on_the_results": {"notes": ["Within 1.5 eV of the Fermi level the density of states, per eV and atom and averaged over about 0.1 eV, is highest (1.50) at the upper end of that range. Within 1.5 eV of the Fermi level it is lowest (0.59) at +0.40 eV."]}, "run_times": {"this_property": ["Our DFT code, r²SCAN single point with density of states (19 atoms, 5×5×5 k-mesh, 9×9×9 k-mesh for the density of states): 73 s on 16 vCPUs (Intel Xeon)."]}}